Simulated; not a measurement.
{"formula": "GaAlTe2", "space_group": "P-6m2", "property": "relaxed structure and formation energy", "method": {"name": "r²SCAN+rVV10", "program": "dft", "known_error": "On layered crystals in our tests, it missed measured formation enthalpies by 0.08 eV per atom and volumes by 1.9% on average. Its competing phases and elements may have used any of our builds. Put on one zero, their energies agreed within 0.13 meV per atom in nine of ten, but about one magnetic run in fifty ended in another state."}, "notes": ["A learned potential took the relaxation's first steps, and DFT finished it. No distortion of lower symmetry was looked for, except any that an order of spins or orbitals brings, so the crystal may be unstable against one.", "The values with spin–orbit coupling rest on a further run, with no atom moved. All the others leave it out.", "The hull is built from a list of measured and predicted phases of these elements, in the same method. Most of those were relaxed by a learned potential and then loosely by DFT, which in a few left the potential's cell as it was.", "A label such as Te1 counts that element's sites, in the structure's order.", "The formation energy is relative to α-Ga, fcc Al and trigonal Te.", "Without spin–orbit coupling, a narrow gap in r²SCAN+rVV10 of a compound of Sb, Te, Hg or Tl can be too wide as well as too narrow."], "structure": {"cell": {"a": 4.076, "c": 17.142}, "sites": [["Ga", "2g", 0, 0, 0.0708], ["Al", "2h", "1/3", "2/3", 0.4253], ["Te", "2g", 0, 0, 0.3513], ["Te", "2i", "2/3", "1/3", 0.144]], "relaxed_in": "r²SCAN+rVV10", "before_relaxation": {"source": "a calculated one, made by putting other elements into a structure from the Materials Project or the Crystallography Open Database and relaxing it with the learned potential PET-OMat", "space_group": "P-6m2", "cell": {"a": 4.148, "c": 18.057}, "sites": [["Ga", "2g", 0, 0, 0.0683], ["Al", "2h", "1/3", "2/3", 0.4289], ["Te", "2g", 0, 0, 0.3588], ["Te", "2i", "2/3", "1/3", 0.1378]]}}, "values": {"formation_energy_eV_per_atom": -0.426, "energy_above_hull_meV_per_atom": 14, "cohesive_energy_eV_per_atom": 3.37, "band_gap_eV": 0.81, "gap_is_direct": false, "least_direct_gap_eV": 1.45, "density_g_per_cm3": 4.74, "volume_Å3_per_atom": 30.83, "magnetic_order": "none", "formation_energy_with_spin_orbit_eV_per_atom": -0.417, "band_gap_with_spin_orbit_eV": 0.73, "least_direct_gap_with_spin_orbit_eV": 1.37, "dimensions_of_bonding": 2, "is_polar": false, "nearest_neighbours_Å": {"Ga–Ga": 2.43, "Al–Al": 2.56, "Al–Te": 2.67, "Ga–Te": 2.67}, "neighbours": {"Ga": "1 Ga at 2.43 Å and 3 Te at 2.67 Å [GaTe₃, with angles of 100°]", "Al": "1 Al at 2.56 Å and 3 Te at 2.67 Å [AlTe₃, with angles of 99°]", "Te1": "3 Al at 2.67 Å", "Te2": "3 Ga at 2.67 Å"}, "lowest_mixture_of_other_formulas": [{"formula": "Ga2AlTe3", "space_group": "C2/m", "share_of_atoms": 0.545, "formation_energy_eV_per_atom": -0.434, "structure_is_from": "OQMD"}, {"formula": "Al7Te10", "space_group": "R32", "share_of_atoms": 0.386, "formation_energy_eV_per_atom": -0.52, "structure_is_from": "the Materials Project"}, {"formula": "Ga", "share_of_atoms": 0.068}], "energy_above_that_mixture_meV_per_atom": 12}, "notes_on_the_results": {"notes": ["Through its 3 Te, Ga shares corners with 6 Ga (Ga–Te–Ga 100°). Through its 3 Te, Al shares corners with 6 Al (Al–Te–Al 99°).", "The strongest bonds, judged by their lengths, form layers, and the shortest contact between those is Te–Te at 4.26 Å.", "The crystal lies 14 meV per atom above another structure of this formula, one from our own calculations in space group Cm. That structure has a formation energy of −0.440 eV per atom and 31.0 Å³ per atom, and is listed with 12 atoms in its primitive cell. On its own mesh of k-points, that structure's gap is 1.6 eV in r²SCAN+rVV10.", "No moments survive from a start with parallel spins.", "The band gap is indirect, from Γ to L. The least direct gap lies at Γ."]}, "run_times": {"relaxation_and_ground_state": ["r²SCAN+rVV10 single point, 2 runs (8 atoms, 72 k-points): 10 s and 27 s (spin-polarised) on 4 vCPUs (AMD EPYC).", "r²SCAN+rVV10 relaxation (8 atoms, 98 k-points, 7 steps): 19 s on 4 vCPUs (AMD EPYC).", "r²SCAN+rVV10 relaxation (8 atoms, 243 k-points, 5 steps): 12 s on 16 vCPUs (AMD EPYC).", "r²SCAN+rVV10 single point with band energies (8 atoms, 128 k-points, bands at 79 k-points): 10 s on 16 vCPUs (AMD EPYC).", "r²SCAN+rVV10 single point with band energies (8 atoms, 128 k-points, bands at 18 k-points): 13 s on 4 vCPUs (AMD EPYC).", "r²SCAN+rVV10+SOC single point with band energies (8 atoms, 72 k-points, bands at 10 k-points): 17 s on 16 vCPUs (AMD EPYC).", "Together these used 15 vCPU-minutes."]}}